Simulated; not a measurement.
{"formula": "Zr4PS5", "space_group": "C2/m", "property": "optical response and colour of a metal", "method": {"name": "r²SCAN", "program": "dft", "known_error": "In our tests on 21 metals, its reflectance near 633 nm missed the measured one by 4 percentage points in the median, but by 19 to 28 in copper, TiN and AuAl₂, and in an earlier test by 38 in VN."}, "notes": ["The spectrum is that of independent particles, without local fields or spin–orbit coupling. The free electrons' damping isn't calculated, but taken as 0.1 eV. The transitions between bands are smeared by 0.1 eV, and their lifetimes, which would smooth peaks and dips, are left out.", "A reflectance is a flat surface's at normal incidence, and the colour is that of its mirror reflection in daylight. They and ε are means over polarisations. The film is free-standing and has that mean ε, and the sunlight is AM1.5G. The sphere is far smaller than the wavelength, and a value for a range is a mean over photon energy.", "The lowest plasmon is taken as the first energy at which ε₁ rises through zero with an ε₂ under 2, or under 5 if that zero is sharp. The strongest peak of energy loss can lie far higher. Over 8 eV ε₁ often grazes zero, so the plasmon can be many eV wide, and another zero could have counted. Its energy hasn't been tested against measurement."], "values": {"unscreened_plasma_energy_of_free_electrons_eV": 3.28, "least_unscreened_plasma_energy_over_polarisations_eV": 1.88, "polarisation_of_plasmon_and_onset": "in the direction in which the crystal conducts best", "lowest_plasmon_eV": 19.58, "interband_onset_eV": null, "reflectance_percent": {"450 nm": 28, "550 nm": 37, "633 nm": 35, "650 nm": 35}, "permittivity_at_633_nm": {"ε1": 4.8, "ε2": 9.2}, "interband_ε2": {"0.5 eV": 7.4, "0.75 eV": 4.9, "1 eV": 11, "1.25 eV": 8.6, "1.5 eV": 11, "2 eV": 9.1, "3 eV": 7.6, "5 eV": 6.9}, "colour_CIELAB": {"L*": 66, "a*": -3, "b*": 9, "C*": 10}, "sunlight_absorbed_by_an_opaque_piece_percent": 60, "daylight_through_a_10_nm_film_percent": 44, "width_of_hyperbolic_range_eV": 0.44, "absorption_of_a_small_sphere_in_water_um2_per_um3": {"400 to 700 nm": 17, "700 to 1350 nm": 10}, "mean_interband_ε2_from_800_to_2500_nm": 8.4}, "structure": {"cell": {"a": 15.963, "b": 3.687, "c": 7.369, "beta": 102.45}, "sites": [["Zr", "4i", 0.1653, 0, 0.0869], ["Zr", "4i", 0.499, 0, 0.7563], ["P", "2a", 0, 0, 0], ["S", "2c", 0, 0, 0.5], ["S", "4i", 0.3313, 0, 0.1687], ["S", "4i", 0.3348, 0, 0.6742]], "relaxed_in": "r²SCAN", "starting_structure": "a calculated one from the Alexandria database"}, "ground_state": {"method": "r²SCAN", "program": "dft", "energy_above_hull_meV_per_atom": 25, "magnetic_order": "none"}, "notes_on_the_results": {"notes": ["The free electrons' plasma energy is 3.28 eV (3.9 at 7° from a, 3.7 along b and 1.9 nearly perpendicular to the ab plane). The plasmon is given for light polarised in the direction in which the crystal conducts best. That polarisation's ε₁ first rises through zero at 0.77 eV, but with an ε₂ of 16 that is too damped to count as a plasmon. The lowest zero that is sharp, or has little loss, is the plasmon at 19.58 eV.", "Up to 8 eV, the mean ε₂ of the transitions between bands has local peaks of 11 at 1.0 eV and 8.1 at 5.8 eV. For light polarised in the direction in which the crystal conducts best, the ε₂ of the transitions between bands is already over 1 at 0.3 eV, the lowest energy that is looked at, so no onset is given. A clear window, in which it stays under 1 just above the plasmon, is looked for only where the plasmon lies under 5 eV.", "At 633 nm, depending on the polarisation, the reflectance runs from 32 to 39%, a contrast of 7 points.", "Between 0.5 and 5 eV, a small sphere of it in water absorbs with its most prominent peak at 1.03 eV, where its cross-section for each volume is 16 μm² per μm³ and ε is −3.4 + 2.8i for the polarisation that absorbs most. By 5 eV that cross-section has risen further, to 40. The sphere's plasmon needs ε₁ near −3.5 and a small ε₂.", "From 0.60 eV to 1.04 eV the crystal is hyperbolic: ε₁ is negative for one polarisation and positive for another, and in both larger in size than ε₂. The loss matters least at 0.72 eV, where ε is −23 + 6.4i along b and 9.8 + 2.0i nearly perpendicular to the ab plane. Its lower end is set by the positive ε₁, and just beyond it ε is 3.3 + 3.7i nearly perpendicular to the ab plane. Its upper end is set by the negative ε₁, and just beyond it ε is −2.6 + 2.7i along b."]}, "run_times": {"this_property": ["r²SCAN single point with independent-particle optics (10 atoms, 288 k-points, 81 empty bands): 16 min on 16 vCPUs (AMD EPYC)."]}}